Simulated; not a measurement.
{"formula": "Sc2MgCu", "space_group": "P4/mmm", "property": "plasma frequency and Fermi velocity", "method": {"name": "r²SCAN", "program": "The DFT code and BoltzTraP2 26.3.1", "known_error": "In our tests on 28 metals, its plasma frequencies missed the measured ones by 13% in the median and were mostly too high, most of all in the magnets Fe and FeSn, at 1.7 and 2.6 times the measured."}, "notes": ["BoltzTraP2 interpolated the bands from 228 irreducible k-points. The sums over the Fermi surface are at 300 K, without spin–orbit coupling. The plasma frequency is Drude's, unscreened. All electrons are taken to have one mean free path λ, which isn't calculated. Correlations that make electrons heavier are left out."], "structure": {"cell": {"a": 3.253, "c": 7.69}, "sites": [["Sc", "2g", 0, 0, 0.2964], ["Mg", "1c", 0.5, 0.5, 0], ["Cu", "1d", 0.5, 0.5, 0.5]], "relaxed_in": "r²SCAN", "starting_structure": "a calculated one from the Alexandria database"}, "values": {"plasma_frequency_eV": 3.87, "rms_fermi_velocity_1e5_m_per_s": 4.41, "resistivity_times_mean_free_path_1e-16_ohm_m2": 15.0, "lowest_plasma_frequency_eV": 3.84, "highest_plasma_frequency_eV": 3.93, "resistivity_times_mean_free_path_along_best_axis_1e-16_ohm_m2": 14.3, "resistivity_times_mean_free_path_along_worst_axis_1e-16_ohm_m2": 15.4}, "ground_state": {"method": "r²SCAN", "program": "dft", "energy_above_hull_meV_per_atom": 7, "magnetic_order": "none"}, "notes_on_the_results": {"notes": ["The plasma frequency is 3.84 eV in the ab plane and 3.93 along c, with a root mean square of 3.87. On their own k-mesh, these sums have 0.60 states per eV and atom at the Fermi level.", "The resistivity times λ is 15.4 × 10⁻¹⁶ Ω m² in the ab plane and 14.3 along c, with a harmonic mean of 15.0."]}, "run_times": {"this_property": ["r²SCAN single point with band energies, 3 runs (4 atoms, 576 k-points): from 9 s (bands at 98 k-points) to 13 s (bands at 320 k-points) on 4 vCPUs (AMD EPYC), summing to 34 s.", "BoltzTraP2, band interpolation and Boltzmann transport, 2 runs (4 atoms, 4 bands): 5 s (98 irreducible k-points) and 5 s (228 irreducible k-points) on 4 vCPUs (AMD EPYC).", "Together these used 2.9 vCPU-minutes."]}}